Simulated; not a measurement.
{"formula": "Ti4Ni5Cu", "space_group": "P4/mmm", "property": "electric field gradients and quadrupole couplings", "method": {"name": "r²SCAN", "program": "our DFT code", "known_error": "In our tests on 74 crystals, 83 quadrupole couplings of various elements lay typically 10% from the measured ones, and within 25% four times in five, though small ones can be far off."}, "notes": ["The gradients are for atoms at rest. Vzz is the tensor's principal value of largest size. A coupling is the size of eQVzz/h, for the isotope's tabulated quadrupole moment Q (Stone, IAEA, INDC(NDS)-0833, 2021). A site's number counts its element's sites in the structure's order."], "caution": "Some of these results are doubtful; see the notes after them.", "values": {"sites": {"Ti1": {"Vzz_1e21_V_per_m2": -0.14, "asymmetry": 0.0, "isotope": "49Ti", "quadrupole_coupling_size_MHz": 0.827, "highest_NQR_line_MHz": 0.177}, "Ti2": {"Vzz_1e21_V_per_m2": 1.38, "asymmetry": 0.0, "isotope": "49Ti", "quadrupole_coupling_size_MHz": 8.27, "highest_NQR_line_MHz": 1.77}, "Ni1": {"Vzz_1e21_V_per_m2": null}, "Ni2": {"Vzz_1e21_V_per_m2": -0.94, "asymmetry": 0.0, "isotope": "61Ni", "quadrupole_coupling_size_MHz": 3.7, "highest_NQR_line_MHz": 1.85}, "Ni3": {"Vzz_1e21_V_per_m2": -0.75, "asymmetry": 0.0, "isotope": "61Ni", "quadrupole_coupling_size_MHz": 2.95, "highest_NQR_line_MHz": 1.48}, "Cu": {"Vzz_1e21_V_per_m2": 4.88, "asymmetry": 0.0, "Vzz_axis": "along c (towards a neighbouring Ti)", "isotope": "63Cu", "quadrupole_coupling_size_MHz": 26.0, "highest_NQR_line_MHz": 13.0}}}, "structure": {"cell": {"a": 3.01, "c": 14.145}, "sites": [["Ti", "2g", 0, 0, 0.1041], ["Ti", "2g", 0, 0, 0.314], ["Ni", "1c", 0.5, 0.5, 0], ["Ni", "2h", 0.5, 0.5, 0.2132], ["Ni", "2h", 0.5, 0.5, 0.409], ["Cu", "1b", 0, 0, 0.5]], "relaxed_in": "r²SCAN", "starting_structure": "a calculated one from the Alexandria database"}, "ground_state": {"method": "r²SCAN", "program": "our DFT code", "energy_above_hull_meV_per_atom": 79, "magnetic_order": "none"}, "notes_on_the_results": {"notes": ["In 10²¹ V/m², Vzz comes out as −0.04 (asymmetry 0.00) at Ni1. That isn't given as a value, since it changes much with the k-points.", "By Löwdin's projections, Cu's d orbitals hold 9.74 electrons, and dxy + dx²−y² − (dxz + dyz)/2 − dz² is +0.07, with z along the axis of Vzz. These counts move charge from anions to cations, so they compare only between sites with like neighbours, and to about 0.03 electron. A positive imbalance makes Vzz more positive, but uneven p orbitals, which aren't counted, often outweigh it.", "The gradient at Ni2 and Ni3 is less sure than the known error says. In our repeats of gradients over 0.3 × 10²¹ V/m² that passed our other checks, our DFT code's and VASP's sizes differed by over a quarter at 17 of 48 sites of Ni and 12 of 44 of Ir, against 4% of all others.", "At Ti1, Ti2, Ni2 and Ni3, a coarser mesh of k-points may change the gradient by up to a quarter, or by 0.04 × 10²¹ V/m² where it is small."]}, "run_times": {"this_property": ["Our DFT code, r²SCAN single point with electric field gradients (10 atoms, 2,888 k-points): 58 s on 16 vCPUs (Intel Xeon).", "Our DFT code, r²SCAN single point with electric field gradients (10 atoms, 1,452 k-points): 48 s on 4 vCPUs (AMD EPYC).", "Our DFT code, r²SCAN single point (10 atoms, 676 k-points): 40 s on 4 vCPUs (AMD EPYC).", "Together these used 21 vCPU-minutes."]}}